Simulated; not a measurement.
{"material": "amorphous Al₈₅W₁₅ oxide", "nominal_atomic_percent": {"Al": 31.19, "O": 63.3, "W": 5.5}, "how_its_cells_were_made": "The learned potential PET-MAD-S 1.6 cooled 6 melts of about 103 atoms (starting temperature 3000 to 3600 K) at 66 to 79 K/ps, with its pressure corrected to DFT's, to 45% of their starting temperature, and then to 300 K in a few ps. VASP, in r²SCAN+rVV10 without spin, then relaxed each glass's atoms and volume at 0 K. Springs kept the hot anions from pairing. So fast a quench leaves more disorder than a real glass has, and the composition may really crystallise or unmix.", "cell": "Number 3 of 6. One cell's values scatter about the glass's.", "atoms_in_the_cell": {"Al": 32, "O": 66, "W": 6}, "structure": {"method": "A learned potential's quench, last relaxed in r²SCAN+rVV10 by our DFT code.", "cubic_cell_side_angstrom": 10.858, "positions_angstrom": {"Al": [[0.38, 4.13, 10.24], [1.0, 9.38, 10.28], [7.28, 1.63, 0.15], [2.09, 1.38, 9.63], [4.25, 0.06, 10.53], [8.11, 9.59, 6.9], [2.81, 6.58, 3.62], [5.66, 10.63, 2.02], [8.5, 1.53, 3.04], [7.85, 8.2, 9.91], [9.38, 8.46, 1.44], [4.98, 5.22, 4.61], [5.02, 2.99, 9.43], [1.08, 2.67, 1.64], [10.54, 5.86, 3.16], [9.11, 0.14, 8.89], [10.29, 0.58, 0.6], [0.24, 9.25, 7.75], [0.41, 6.13, 5.73], [1.22, 2.65, 7.43], [2.75, 8.12, 6.34], [1.02, 6.73, 0.97], [1.85, 3.8, 4.47], [9.07, 1.89, 6.25], [8.31, 5.23, 9.96], [9.6, 8.56, 4.82], [2.82, 0.06, 6.39], [2.59, 9.39, 1.85], [7.48, 9.51, 3.57], [3.92, 2.85, 6.5], [4.46, 8.62, 4.16], [10.67, 6.45, 9.0]], "O": [[0.47, 8.16, 9.11], [4.96, 3.39, 5.09], [4.77, 10.0, 9.04], [9.79, 4.56, 9.39], [7.99, 2.55, 1.56], [2.28, 3.4, 6.17], [7.58, 5.13, 0.74], [1.62, 0.74, 5.24], [4.18, 1.21, 5.85], [4.4, 4.5, 10.25], [6.63, 0.52, 5.37], [1.25, 2.47, 3.4], [9.52, 1.41, 4.56], [0.94, 1.45, 0.3], [8.52, 5.64, 6.5], [2.32, 1.23, 7.75], [2.7, 3.37, 1.36], [6.39, 5.23, 3.45], [7.16, 2.67, 3.79], [10.21, 6.97, 4.56], [3.85, 1.73, 10.04], [5.53, 3.58, 1.77], [4.89, 3.34, 7.77], [4.48, 6.92, 4.47], [7.43, 0.16, 2.68], [8.16, 9.49, 8.77], [8.6, 0.47, 7.23], [10.46, 9.69, 0.59], [10.49, 2.48, 6.95], [0.42, 4.79, 4.57], [1.98, 6.96, 5.31], [9.8, 8.83, 6.69], [7.68, 3.0, 6.46], [9.03, 4.78, 3.01], [6.17, 7.58, 9.51], [1.37, 3.06, 9.18], [5.78, 9.24, 3.21], [8.86, 0.95, 10.44], [8.95, 8.73, 3.08], [4.9, 1.02, 3.13], [3.0, 8.39, 3.18], [4.08, 10.09, 1.26], [0.35, 6.11, 7.41], [3.26, 4.8, 3.98], [6.65, 2.69, 9.87], [10.1, 1.08, 2.27], [6.36, 8.85, 7.01], [5.81, 5.5, 6.18], [3.8, 7.55, 7.69], [7.05, 5.04, 8.75], [8.95, 6.88, 9.61], [1.41, 6.14, 2.58], [10.76, 9.86, 4.41], [1.78, 8.32, 0.7], [3.8, 9.41, 5.62], [1.59, 10.72, 2.58], [0.05, 3.88, 1.06], [10.2, 6.91, 1.56], [0.99, 5.84, 10.31], [1.79, 9.46, 6.97], [2.4, 10.49, 10.11], [3.91, 6.09, 1.73], [10.83, 10.61, 8.92], [7.97, 9.21, 5.19], [5.99, 0.44, 0.4], [7.86, 8.66, 0.67]], "W": [[4.1, 4.45, 1.14], [7.46, 4.29, 2.34], [5.23, 8.46, 8.29], [7.19, 4.69, 6.99], [0.51, 0.56, 3.86], [5.69, 1.71, 4.57]]}}, "density": {"method": "The volume that VASP's r²SCAN+rVV10 gave after the learned potential's quench.", "known_error": "It was 4% from the measured density (root mean square) in 45 oxide glasses and dense films.", "g_per_cm3": 3.92}, "thermal_conductivity": {"method": "Calculated by the harmonic theory of Allen and Feldman, in r²SCAN+rVV10 without spin, by our plane-wave PAW DFT code. That relaxed the cell's atoms again at its volume, to 0.003 eV/Å, and found its force constants by perturbation theory, at 500 eV and Γ. They were interpolated to 4×4×4 wavevectors, with the long-ranged forces of the Born charges. A mode's diffusivity sums its couplings to the others by the heat flux, and we gave that sum's delta function a Gaussian's standard deviation of 1.4 meV, which is four spacings of the lower half of the modes. The modes have Bose–Einstein statistics, and the structure is frozen at every temperature. Anharmonicity, the long free paths of sound waves, any electrons' heat and a film's interfaces are left out.", "known_error": "It usually reads low, and it failed its check on films. For about 55 bulk oxide glasses at room temperature, it gave a median 0.8 of the measured value, and 0.65 to 1.1 for eight in ten. About a quarter of those were measured as diffusivities, which we multiplied by our own heat capacities. For 19 oxide and nitride films the median was 0.8 too, but that range was 0.5 to 1.6, and it predicted the changes between one laboratory's films no better than assuming none. In–Zn and In–Ga–Zn oxides read 0.45 to 0.75, and no oxide of Hf or Zr could be checked. Other temperatures are nearly unchecked, and the cold values can be much lower still, as Si₃N₄'s was at 100 K.", "at_300_k_w_per_m_k": 0.994, "along_x_y_and_z_at_300_k_w_per_m_k": [0.988, 0.802, 1.19], "by_temperature_w_per_m_k": {"100 K": 0.411, "150 K": 0.627, "200 K": 0.789, "250 K": 0.907, "300 K": 0.994, "400 K": 1.11, "500 K": 1.17, "600 K": 1.22}}, "dielectric_response": {"method": "Perturbation theory in r²SCAN+rVV10 by our DFT code, on a shifted 2×2×2 mesh, with the ions' part from the harmonic modes at Γ. One soft mode can dominate that part in a cell.", "known_error": "These weren't themselves checked against measurements. In 356 oxide cells both constants were a median 2% above those of a method in VASP, whose static constant erred by about 25% against measured oxides. That one was 1.6 to 1.8 times too high for five of nine films with much La or Zr, and only 0.4 to 0.6 of the four highest measured constants, those of Nb₂O₅, SrTa₂O₆, LaLuO₃ and a bismuth borate.", "electronic_dielectric_constant": 2.91, "static_dielectric_constant": 7.3, "mean_born_charges_e": {"Al": 2.85, "O": -1.79, "W": 4.56}}, "run_times": ["r²SCAN+rVV10 relaxation, perturbation theory with a field and Allen–Feldman sums in our DFT code (104 atoms): 423 s on 16 vCPUs (AMD EPYC)."]}